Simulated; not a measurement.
{"formula": "TlCa2BiCl8", "space_group": "P2/m", "property": "relaxed structure and formation energy", "method": {"name": "r²SCAN+rVV10", "program": "dft"}, "notes": ["A learned potential took the relaxation's first steps, and DFT finished it. No distortion of lower symmetry was looked for, except any that an order of spins or orbitals brings, so the crystal may be unstable against one.", "The values with spin–orbit coupling rest on a further run, with no atom moved. All the others leave it out. In our tests on four compounds of Pb, formation energies lay 0.12 eV per atom below measured enthalpies on average without the coupling, and 0.03 below with it.", "The hull is built from a list of measured and predicted phases of these elements, in the same method. Most of those were relaxed by a learned potential and then loosely by DFT, which in a few left the potential's cell as it was.", "Without spin–orbit coupling, which lowers free atoms of Tl, Pb, Bi and Po, the cohesive energy is too high.", "A label such as Cl1 counts that element's sites, in the structure's order.", "The formation energy is relative to hcp Tl, fcc Ca, rhombohedral Bi and Cl₂ molecules.", "Our list of phases has no other structure of this formula, so none was compared.", "Without spin–orbit coupling, the gap in r²SCAN+rVV10 of a compound of Pb, Bi or Po can be far wider than the real one, as it is in PbTe and Bi₂Te₃.", "With spin–orbit coupling a gap in r²SCAN+rVV10 is usually too narrow, so it needn't be nearer the real one than the gap without."], "values": {"formation_energy_eV_per_atom": -1.966, "energy_above_hull_meV_per_atom": 69, "cohesive_energy_eV_per_atom": 3.62, "band_gap_eV": 2.97, "gap_is_direct": true, "least_direct_gap_eV": 2.97, "density_g_per_cm3": 3.62, "volume_Å3_per_atom": 29.71, "magnetic_order": "none", "formation_energy_with_spin_orbit_eV_per_atom": -1.913, "band_gap_with_spin_orbit_eV": 2.05, "least_direct_gap_with_spin_orbit_eV": 2.12, "dimensions_of_bonding": 3, "is_polar": false, "nearest_neighbours_Å": {"Ca–Cl": 2.69, "Bi–Cl": 2.7, "Tl–Cl": 3.03}, "neighbours": {"Tl": "6 Cl (2 at 3.03 and 4 at 3.10 Å) [TlCl₆ octahedron, angles 78 to 102°]", "Ca": "6 Cl (2 at 2.69, 2 at 2.73 and 2 at 2.87 Å) [CaCl₆ octahedron, angles 77 to 101°]", "Bi": "6 Cl (4 at 2.70 and 2 at 2.78 Å) [BiCl₆ octahedron]", "Cl1": "2 Ca at 2.69 Å (103° apart) and 1 Tl at 3.03 Å", "Cl2": "1 Bi at 2.78 Å and 2 Ca at 2.87 Å", "Cl3": "1 Bi at 2.70 Å, 1 Ca at 2.73 Å and 1 Tl at 3.10 Å"}, "lowest_mixture_of_other_formulas": [{"formula": "CaCl2", "space_group": "Pbca", "share_of_atoms": 0.5, "formation_energy_eV_per_atom": -2.808, "structure_is_by_analogy": true}, {"formula": "Tl2BiCl5", "space_group": "Pnma", "share_of_atoms": 0.333, "formation_energy_eV_per_atom": -1.276, "structure_is_from": "Alexandria"}, {"formula": "BiCl3", "space_group": "Cmc2_1", "share_of_atoms": 0.167, "formation_energy_eV_per_atom": -1.23, "structure_is_from": "our own calculations"}], "energy_above_that_mixture_meV_per_atom": 69}, "structure": {"cell": {"a": 6.329, "b": 8.57, "c": 6.574, "beta": 90.05}, "sites": [["Tl", "1a", 0, 0, 0], ["Ca", "2l", 0.5, 0.2458, 0.5], ["Bi", "1b", 0, 0.5, 0], ["Cl", "2m", 0.2642, 0, 0.6164], ["Cl", "2n", 0.2539, 0.5, 0.6548], ["Cl", "4o", 0.2612, 0.282, 0.157]], "relaxed_in": "r²SCAN+rVV10", "before_relaxation": {"source": "a calculated one from the Alexandria database", "space_group": "P2/m", "cell": {"a": 6.471, "b": 8.735, "c": 6.729, "beta": 90.11}, "sites": [["Tl", "1a", 0, 0, 0], ["Ca", "2l", 0.5, 0.2456, 0.5], ["Bi", "1b", 0, 0.5, 0], ["Cl", "2m", 0.2811, 0, 0.6314], ["Cl", "2n", 0.2669, 0.5, 0.6703], ["Cl", "4o", 0.2448, 0.2836, 0.1718]]}}, "notes_on_the_results": {"notes": ["Through its 6 Cl, Tl shares edges with 2 Bi, and corners with 8 Ca. Through its 6 Cl, Ca shares edges with 2 Ca, and corners with 4 Tl and 4 Bi. Through its 6 Cl, Bi shares edges with 2 Tl, and corners with 8 Ca.", "The CaCl₂ in the mixture lies 10 meV per atom below a measured form, which is in space group Pnnm (COD 1011280).", "No moments survive from a start with parallel spins.", "The band gap is direct, at the zone-boundary point k = (0.5, 0.5, 0). The conduction bands are as low at the zone-boundary point k = (0.5, 0, 0), to within 0.01 eV. Here k is in the reciprocal axes of the conventional cell."], "on_the_method": {"known_error": "On compounds with a large volume per atom in our tests, it missed measured formation enthalpies by 0.06 eV per atom and volumes by 1.7% on average. Its competing phases and elements may have used any of our builds. Put on one zero, their energies agreed within 0.13 meV per atom in nine of ten, but about one magnetic run in fifty ended in another state."}}, "run_times": {"relaxation_and_ground_state": ["The learned potential PET-MAD, first guess at the structure, which DFT may not use (12 atoms): 11 s on 4 vCPUs (Intel Xeon).", "r²SCAN+rVV10 single point, 2 runs (12 atoms): 9 s (24 k-points) and 29 s (36 k-points, spin-polarised) on 4 vCPUs (Intel Xeon).", "r²SCAN+rVV10 relaxation, 2 runs (12 atoms): 6 s (36 k-points, 7 steps) and 15 s (96 k-points, 2 steps) on 16 vCPUs.", "r²SCAN+rVV10 single point with band energies, 3 runs (12 atoms, 36 k-points): from 3 s (bands at 30 k-points) to 23 s (bands at 28 k-points) on 16 vCPUs, summing to 47 s.", "r²SCAN+rVV10+SOC single point with band energies, 2 runs (12 atoms, 24 k-points): 11 s (with a search for the band edges over many further k-points) and 15 s (bands at 12 k-points) on 16 vCPUs (Intel Xeon).", "Together these used 28 vCPU-minutes."]}}